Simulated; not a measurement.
{"formula": "La2CuIn", "space_group": "Fm-3m", "property": "Bader charges", "method": {"name": "r²SCAN, with Bader's analysis of the density", "program": "our DFT code", "known_error": "In our tests on over 100 crystals, our DFT code's and VASP's mean charges of an element differed by 0.01 e in the median, and by about 0.3 e at most, in perchlorates, where our DFT code's match a calculation with all the electrons."}, "notes": ["A Bader charge is not an oxidation state: in a salt it's usually smaller, and in an alloy it also counts how the atoms share the space.", "Our own script averages the atoms' charges, and gives any maximum of the density on a bond between two like atoms of a non-metal or metalloid to those atoms.", "Electrons between the atoms, as in an electride, count as an atom's unless the density has a maximum there."], "caution": "The crystal's structure or ground state is in some doubt; see the notes after the results.", "structure": {"cell": {"a": 7.688}, "sites": [["La", "8c", 0.25, 0.25, 0.25], ["Cu", "4a", 0, 0, 0], ["In", "4b", 0.5, 0.5, 0.5]], "relaxed_in": "r²SCAN", "starting_structure": "a calculated one from the Alexandria database"}, "values": {"mean_charges_e": {"La": 1.25, "Cu": -0.99, "In": -1.51}, "mean_basin_volumes_Å3": {"La": 25.7, "Cu": 26.4, "In": 35.7}}, "ground_state": {"method": "r²SCAN", "program": "our DFT code", "energy_above_hull_meV_per_atom": 109, "magnetic_order": "ferromagnetic", "kind_of_order_is_decided_in_this_method": false}, "notes_on_the_results": {"notes": ["The remaining notes are on the crystal's structure and ground state.", "DFT often gives a metal weak moments that the real one lacks, so this one's may not be real."]}, "run_times": {"this_property": ["Our DFT code, r²SCAN single point with Bader charges (4 atoms, 12×12×12 k-mesh, spin-polarised): 61 s on 4 vCPUs (Intel Xeon)."]}}